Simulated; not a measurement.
{"step": "SiCl* + H* → HCl* + Si*", "face": "Mo(321)", "about": "Part of a network of reactions for the thermal atomic layer deposition of Mo on itself. The slab was cut from the crystal at rev-vdW-DF2's lattice (a = 3.149 Å), and is 8.2 Å thick, with its lowest 45% of atoms held. It has narrow (110) terraces, between close-packed steps. In rev-vdW-DF2's tests of this slab with Cl, CO and an adatom, a finer k-mesh than the energies' moved an energy of adsorption by up to 0.02 eV (0.9%), a wider cell (where the site was the same) by 0.010 eV (0.5%), and more held layers by 0.007 eV (0.4%), where the percentages are of those energies' mean size.", "method": "Plane-wave PAW DFT in our DFT code. rev-vdW-DF2 made the structures and vibrations, from starts that learned potentials proposed, and r²SCAN+rVV10, optB88-vdW and RPBE are single points on those structures. optB88-vdW is close kin to rev-vdW-DF2, so their agreement shows little, and RPBE has no dispersion, so it binds large fragments too weakly. A star marks what is adsorbed. Each fragment is alone in its cell on a clean face, where a film that grows is crowded and rough. Energies are electronic, with no zero-point energy unless they say so. The slab is Mo66, with its lowest 30 atoms held, in a cell of 1.11 nm² by 25 Å, with a dipole correction. Its k-mesh is 2×2 shifted for structures and 3×3 for energies, which are extrapolated from a Gaussian smearing of 0.2 eV. Each energy had a search for lower electronic states. rev-vdW-DF2's also tested for a magnet, and the other methods have spin only where it found one. Wavenumbers are with the slab held still, so by the reduced mass the stretch of a bond to one of its atoms is too low, by up to about half where that atom is much the lighter. Reactants and products are each at their lowest found, and apart, from runs that aren't among those timed here. Atoms count as bonded within 1.22 times the sum of their covalent radii plus 0.1 Å, and hollows of different stacking aren't told apart.", "search": "The learned potential PET-MAD began 36 scans and 80 guesses with the bonds half made, and refined the lowest. Another learned potential climbed from 32 copies of the lowest tops. A second search began from a low pose of SiCl* that DFT had relaxed. DFT tried 1 of the lowest paths, and a lower one may exist. Moves between sites and conformers are taken to be faster than the step. One calculator jumped between all these structures, which is the likely cause of any warning on its trajectory's energy.", "known_errors": ["Against 15 barriers of small molecules on Ru, Rh, Ir and NiAl, derived from measurements (three are those of functionals that match molecular beams, one of them RPBE), the mean absolute error was 0.41 eV (46% of the mean size) in rev-vdW-DF2, 0.50 (55%) in r²SCAN+rVV10, 0.35 (39%) in optB88-vdW and 0.16 (18%) in RPBE. On average rev-vdW-DF2 put the 7 from the gas 0.56 eV (77%) too low, the 5 splittings on the surface 0.29 eV (31%) too low and the 3 recombinations 0.28 eV (22%) too high. In rev-vdW-DF2, 29 differences between them of over 0.2 eV (0.87 on average) were 58% off, and 86% had the right sign. So rev-vdW-DF2 missed our pass mark (0.2 eV and 25%, with differences under 50% off and 85% right in sign). RPBE met it. Trends between faces are barely tested. No measured case had a halogen, a precursor or a large ligand, or was on Mo or a silicide.", "A random 162 steps were searched again on PET-MAD alone, about three times as hard and from another seed. In rev-vdW-DF2 its top was over 0.1 eV lower (about 14% of a typical barrier) in 24, and that much higher in 11. Only 10 of the lower ones were converged saddles that lead to the products, and those were at most 0.5 eV lower.", "As a test of the program alone, VASP made r²SCAN+rVV10 single points on the same structures for 1099 steps of smaller fragments without spin. Its barriers differed from our DFT code's by a mean 0.004 eV (0.6% of their mean size), and by at most 0.03."], "outcome": "On the lowest proposed path DFT couldn't converge this step's saddle, so the barrier is only an estimate, which may be too high or too low. The top is no stationary point: DFT relaxed it with its reacting coordinates held where PET-MAD's path was highest, and with springs on any other bond within the adsorbate that was about to part. Its distances from the slab were held too, as a first relaxation slid away from that point or was otherwise unsound. ", "reaction_energy_eV": {"rev-vdW-DF2": 1.38, "r²SCAN+rVV10": 1.48, "optB88-vdW": 1.42, "RPBE": 1.53, "range": "0.15 eV, 10% of their mean size (0.10 eV without RPBE)", "signs": "agree"}, "in_rev-vdW-DF2": {"apart": {"SiCl*": "Si to 6 Mo", "H*": "H to 2 Mo", "HCl*": "Cl to 2 Mo", "Si*": "Si to 6 Mo"}, "at_the_top": {"bonds_to_the_slab_Å": {"Si1–Mo(s)": [2.48, 2.55, 2.6, 2.76, 3.02, 3.04]}, "own_bonds_Å": {"Cl2–H3": 1.28}, "bader_charge_e": -0.49, "bader_charges_e": {"Si1": -0.43, "Cl2": -0.31, "H3": 0.25}, "work_function_eV": {"clean": 4.45, "with_it": 5.03}, "d_band_centre_of_the_bonded_atoms_when_clean_eV": -0.2, "largest_move_of_a_slab_atom_Å": 0.15, "wavenumbers_cm-1": "311i 286i 4 19 48 162 247 308 2792", "structure_Å": "Si1 0.00 0.00 0.65; Cl2 -0.67 0.71 4.41; H3 -0.41 0.38 3.20; Mo(s) 1.04 -1.53 -1.40; Mo(s) -1.02 0.36 -1.58; Mo(s) -0.04 2.73 -0.68; Mo(s) 1.99 0.89 -0.69; Mo(s) -0.98 -2.33 0.04; Mo(s) -2.93 -0.43 0.03"}}, "notes": ["In RPBE the top lies below the reactants or the products, so the barrier is only the rise to the higher of those."], "run_times": ["a search for a fragment's poses with the learned potential PET-MAD (68 atoms): 137 s on 16 vCPUs (AMD EPYC).", "a search for a step's saddles with the learned potential PET-MAD, 2 runs (69 atoms): 1,611 to 2,179 s each on 16 vCPUs (AMD EPYC).", "rev-vdW-DF2 search for a saddle and its ends in our DFT code, with the learned potential PET-MAD choosing the steps (69 atoms): 633 s on 16 vCPUs (AMD EPYC).", "rev-vdW-DF2 relaxation of a slab in our DFT code (66 atoms): 29 s on 16 vCPUs (AMD EPYC).", "rev-vdW-DF2 single point on a slab in our DFT code, with a search for lower electronic states, 3 runs (66 to 69 atoms): 16 to 310 s each on 16 vCPUs (AMD EPYC).", "r²SCAN+rVV10 single point on a slab in our DFT code, with a search for lower electronic states, 2 runs (66 to 69 atoms): 117 to 341 s each on 16 vCPUs (AMD EPYC, Intel Xeon).", "optB88-vdW single point on a slab in our DFT code, with a search for lower electronic states, 2 runs (66 to 69 atoms): 36 to 108 s each on 16 vCPUs (AMD EPYC, Intel Xeon).", "RPBE single point on a slab in our DFT code, with a search for lower electronic states, 2 runs (66 to 69 atoms): 34 to 441 s each on 16 vCPUs (AMD EPYC, Intel Xeon).", "searches for saddles and their ends with a learned potential, and not DFT (69 atoms): 36 s on one shared H100.", "rev-vdW-DF2 relaxation of a held top in our DFT code, with the learned potential PET-MAD choosing the steps (69 atoms): 323 s on 16 vCPUs (Intel Xeon).", "rev-vdW-DF2 force constants of an adsorbate by finite differences in our DFT code (69 atoms): 669 s on 16 vCPUs (Intel Xeon)."]}